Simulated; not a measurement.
{"formula": "Cr2ZrTe4", "space_group": "C2/m", "property": "relaxed structure and formation energy", "method": {"name": "r²SCAN+rVV10", "program": "dft", "known_error": "On compounds with a large volume per atom in our tests, it missed measured formation enthalpies by 0.06 eV per atom and volumes by 1.7% on average. Its competing phases and elements may have used any of our builds. Put on one zero, their energies agreed within 0.13 meV per atom in nine of ten, but about one magnetic run in fifty ended in another state."}, "notes": ["A learned potential took the relaxation's first steps, and DFT finished it. No distortion of lower symmetry was looked for, except any that an order of spins or orbitals brings, so the crystal may be unstable against one.", "The values with spin–orbit coupling rest on a further run, with no atom moved and the spins started along c. All the others leave it out.", "The hull is built from a list of measured and predicted phases of these elements, in the same method. Most of those were relaxed by a learned potential and then loosely by DFT, which in a few left the potential's cell as it was.", "In our tests the cohesive energies of 22 transition metals missed by 0.4 eV per atom on average, and a compound carries its elements' errors in proportion.", "The states at the Fermi level are averaged over about 0.1 eV.", "A label such as Te1 counts that element's sites, in the structure's order.", "The formation energy is relative to antiferromagnetic bcc Cr, ω-Zr (lower in r²SCAN+rVV10 than its usual form) and trigonal Te.", "Our list of phases has no other structure of this formula, so none was compared.", "r²SCAN+rVV10 can give a metal moments that are too large, or that the real one lacks, and can choose the wrong order.", "r²SCAN puts the magnetic metals Cr, Fe and Co too low in energy beside many of their compounds, so this crystal's energy above the hull may be too high."], "structure": {"cell": {"a": 14.764, "b": 3.978, "c": 7.104, "beta": 118.1}, "sites": [["Cr", "4i", 0.257, 0, 0.2767], ["Zr", "2a", 0, 0, 0], ["Te", "4i", 0.1261, 0, 0.4567], ["Te", "4i", 0.3641, 0, 0.0338]], "relaxed_in": "r²SCAN+rVV10", "before_relaxation": {"source": "a calculated one from the Alexandria database", "space_group": "C2/m", "cell": {"a": 14.795, "b": 3.981, "c": 7.154, "beta": 118.84}, "sites": [["Cr", "4i", 0.2539, 0, 0.2712], ["Zr", "2a", 0, 0, 0], ["Te", "4i", 0.1292, 0, 0.4606], ["Te", "4i", 0.3642, 0, 0.0375]]}}, "values": {"formation_energy_eV_per_atom": -0.646, "energy_above_hull_meV_per_atom": 35, "cohesive_energy_eV_per_atom": 4.0, "band_gap_eV": 0.0, "states_at_fermi_level_per_eV_per_atom": 0.37, "unenhanced_sommerfeld_coefficient_mJ_per_K2_per_mol_of_atoms": 0.87, "density_g_per_cm3": 6.37, "volume_Å3_per_atom": 26.29, "magnetic_order": "ferromagnetic", "kind_of_order_is_decided_in_this_method": true, "net_moment_μB_per_formula_unit": 7.72, "formation_energy_with_spin_orbit_eV_per_atom": -0.639, "band_gap_with_spin_orbit_eV": 0.0, "states_at_fermi_level_with_spin_orbit_per_eV_per_atom": 0.35, "dimensions_of_bonding": 3, "is_polar": false, "nearest_neighbours_Å": {"Cr–Te": 2.73, "Zr–Te": 2.88}, "neighbours": {"Cr": "6 Te at 2.73 to 2.88 Å and 1 Zr at 3.35 Å [CrTe₆ octahedron, angles 82 to 94°]", "Zr": "6 Te (2 at 2.88 and 4 at 2.91 Å) and 2 Cr at 3.35 Å [ZrTe₆ octahedron, angles 86 to 94°]", "Te1": "3 Cr (2 at 2.73 and 1 at 2.78 Å) and 1 Zr at 2.88 Å", "Te2": "3 Cr (1 at 2.84 and 2 at 2.88 Å) and 2 Zr at 2.91 Å"}, "shortest_distances_of_other_pairs_Å": {"Cr–Cr": 3.83, "Zr–Zr": 3.98}, "lowest_mixture_of_other_formulas": [{"formula": "Cr3Te4", "space_group": "C2/m", "share_of_atoms": 0.5, "formation_energy_eV_per_atom": -0.456, "structure_is_from": "the Materials Project"}, {"formula": "ZrTe2", "space_group": "P-3m1", "share_of_atoms": 0.429, "formation_energy_eV_per_atom": -1.057, "structure_is_from": "the Materials Project"}, {"formula": "Cr", "share_of_atoms": 0.071}], "energy_above_that_mixture_meV_per_atom": 35}, "notes_on_the_results": {"notes": ["Through its 6 Te, Cr shares a face with 1 Zr, edges with 6 Cr, and corners with 6 Zr. Through its 6 Te, Zr shares faces with 2 Cr, edges with 2 Zr, and corners with 12 Cr."]}, "run_times": {"relaxation_and_ground_state": ["The learned potential PET-OMat, first guess at the structure, which DFT may not use (7 atoms): 10 s on 4 vCPUs (AMD EPYC).", "r²SCAN+rVV10 single point (7 atoms, 48 k-points, spin-polarised): 11 s on 4 vCPUs (AMD EPYC).", "r²SCAN+rVV10 single point, 23 runs (spin-polarised): from 9 s (7 atoms, 240 k-points, light settings) to 39 s (14 atoms, 300 k-points) on 16 vCPUs (AMD EPYC), summing to 6.9 min.", "r²SCAN+rVV10 relaxation, 2 runs (spin-polarised): 25 s (7 atoms, 240 k-points, 7 steps) and 30 s (14 atoms, 135 k-points, 6 steps) on 16 vCPUs (AMD EPYC).", "r²SCAN+rVV10 single point with band energies (7 atoms, 512 k-points, bands at 372 k-points, spin-polarised): 31 s on 16 vCPUs (AMD EPYC).", "r²SCAN+rVV10 single point with density of states (7 atoms, 108 k-points, 864-point k-mesh for the density of states, spin-polarised): 13 s on 16 vCPUs (AMD EPYC).", "r²SCAN+rVV10+SOC single point with density of states (7 atoms, 108 k-points, 864-point k-mesh for the density of states): 43 s on 16 vCPUs (AMD EPYC).", "Together these used 2.5 vCPU-hours."]}}